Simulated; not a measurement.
{"formula": "Ca5N2S2", "space_group": "C2/m", "property": "lattice thermal conductivity", "of": {"temperature_K": 600}, "method": {"name": "the phonons' Boltzmann equation with three-phonon, four-phonon and isotope scattering, and wave-like tunnelling between branches, on forces from r²SCAN", "program": "The DFT code, phono3py 4.13 and FourPhonon 1.3, with our own scripts for the force constants", "known_error": "In our test of r²SCAN near 300 K on 7 crystals with such strongly damped phonons, it was typically a factor of 1.4 from the measured value, and mostly too low."}, "notes": ["The crystal is taken as perfectly ordered, and any mixing of its elements on one kind of site, as in a solid solution, would usually lower the conductivity, and greatly if their masses differ widely.", "The conductivity is a mean over directions, for the perfect lattice as it is at 0 K, whether or not that survives to this temperature.", "The force constants were fitted to the forces in 158 randomly displaced supercells, with Born charges found by perturbation theory with r²SCAN.", "The strongest bonds set the cubic forces' share, which says little of a loosely held atom.", "The carriers' medians are weighted by the heat that each mode carries, and that of the free path needn't be the product of the other two. These medians follow whichever modes still carry the heat, so more scattering can raise them.", "Branches are counted from the lowest at each wavevector.", "The phonons' mesh has 1,170 wavevectors, and a listed mode's share of the heat is that of all its equivalent wavevectors together. The modes nearest Γ also stand for the longer waves that the mesh misses, so their shares, and those of the lowest frequencies, depend on the mesh. The four-phonon rates are sampled at random, so the lifetime and share of a mode that is scattered mostly that way can be far off.", "Tunnelling between branches is in the conductivity, and is left out of the shares of the heat and of the medians.", "An element's sites are numbered in the order in which the structure lists them.", "Wavevectors q are in the reciprocal axes of the conventional cell.", "The remaining notes are on the crystal's structure and ground state.", "The gap in r²SCAN is typically 20 to 30% too narrow, by our tests."], "caution": "Some of these results are doubtful; see the notes after them.", "structure": {"cell": {"a": 13.064, "b": 4.607, "c": 7.53, "beta": 124.93}, "sites": [["Ca", "2a", 0, 0, 0], ["Ca", "4i", 0.1191, 0, 0.7338], ["Ca", "4i", 0.3518, 0, 0.6208], ["N", "4i", 0.1126, 0, 0.4173], ["S", "4i", 0.3768, 0, 0.0327]], "relaxed_in": "r²SCAN", "starting_structure": "a calculated one from the Alexandria database"}, "values": {"conductivity_W_per_m_K": 2.2, "conductivity_by_axis_W_per_m_K": {"a": 2.1, "b": 2.4, "c": 1.9}, "isotopically_pure_conductivity_W_per_m_K": 2.2, "conductivity_in_100_nm_grains_W_per_m_K": 1.8, "conductivity_by_axis_within_one_100_nm_grain_W_per_m_K": {"a": 1.8, "b": 2.0, "c": 1.7}, "frequency_below_which_heat_is_carried_in_100_nm_grains_cm-1": {"50%": 82, "90%": 252}, "percent_of_heat_by_the_lowest_three_branches_in_100_nm_grains": 64, "lattice_thermal_diffusivity_mm2_per_s": 1.1, "isochoric_heat_capacity_MJ_per_m3_K": 1.94, "heat_carriers": {"median_free_path_nm": 12, "median_speed_km_per_s": 3.8, "median_lifetime_ps": 2.9, "percent_of_heat_capacity_that_carries_half_the_heat": 0.64}, "frequency_below_which_heat_is_carried_cm-1": {"50%": 64, "90%": 228}, "percent_of_heat_by_frequency_cm-1": {"0 to 50": 37, "50 to 100": 31, "100 to 150": 11, "150 to 200": 8, "200 to 250": 5, "250 to 300": 3, "300 to 350": 1, "over 350": 4}, "percent_of_heat_by_branch": {"1": 16, "2": 38, "3": 18, "4": 3, "5": 2, "6": 3, "7 to 27": 21}, "modes_that_carry_the_most_heat": [{"branch": 2, "at": "q = (0, 1/13, 0)", "equivalent_wavevectors": 2, "frequency_cm-1": 25, "speed_km_per_s": 4.5, "lifetime_ps": 58, "percent_of_heat": 5.1}, {"branch": 2, "at": "q = (1/5, 0, 0)", "equivalent_wavevectors": 2, "frequency_cm-1": 28, "speed_km_per_s": 4.4, "lifetime_ps": 49, "percent_of_heat": 4.0}, {"branch": 2, "at": "q = (0, 0, 1/9)", "equivalent_wavevectors": 2, "frequency_cm-1": 25, "speed_km_per_s": 4.3, "lifetime_ps": 33, "percent_of_heat": 2.6}, {"branch": 1, "at": "q = (1/5, 0, 0)", "equivalent_wavevectors": 2, "frequency_cm-1": 24, "speed_km_per_s": 4.3, "lifetime_ps": 23, "percent_of_heat": 1.9}, {"branch": 3, "at": "q = (0, 1/13, 1/9)", "equivalent_wavevectors": 4, "frequency_cm-1": 57, "speed_km_per_s": 6.9, "lifetime_ps": 5.4, "percent_of_heat": 1.9}, {"branch": 3, "at": "q = (0, 1/13, 0)", "equivalent_wavevectors": 2, "frequency_cm-1": 37, "speed_km_per_s": 6.5, "lifetime_ps": 10, "percent_of_heat": 1.9}, {"branch": 3, "at": "q = (1/5, 1/13, −1/9)", "equivalent_wavevectors": 4, "frequency_cm-1": 54, "speed_km_per_s": 6.7, "lifetime_ps": 5.6, "percent_of_heat": 1.8}, {"branch": 3, "at": "q = (1/5, 0, −1/9)", "equivalent_wavevectors": 2, "frequency_cm-1": 37, "speed_km_per_s": 6.6, "lifetime_ps": 9.8, "percent_of_heat": 1.7}], "heat_capacity_weighted_anharmonic_linewidth_percent_of_frequency": 7.6, "cubic_forces_at_classical_thermal_displacements_percent_of_harmonic": 23, "four_phonon_percent_of_heat_carrying_phonons_scattering": 17, "tunnelling_percent_of_conductivity": 25}, "ground_state": {"method": "r²SCAN", "program": "dft", "energy_above_hull_meV_per_atom": 63, "magnetic_order": "none"}, "notes_on_the_results": {"notes": ["The conductivity would be 20% higher without four-phonon scattering, and unchanged in the relaxation-time approximation.", "Our own correction for the longest sound waves, which phono3py's mesh samples poorly, gives 11% of the conductivity.", "The grains' walls are taken to scatter every phonon. The conductivity in grains includes 0.53 W/(m K) of tunnelling, which was calculated again with the walls' scattering added to the modes' widths. The values by axis within one grain include tunnelling.", "Tunnelling isn't calculated again for the mean values without four-phonon scattering and with one isotope of each element, but is held at 0.53 W/(m K).", "By the fitted force constants, the lowest optical mode at Γ is 102 cm⁻¹, with 90% of its kinetic energy on Ca (44% on Ca1 and 30% on Ca2); and the lowest mode of the waves that double the cell, at q = (1, 0, 1/2), is 64 cm⁻¹, with 87% of its kinetic energy on Ca (43% on Ca3 and 43% on Ca1). A mode can be low because its atoms are heavy, so these shares needn't show which atom is held most loosely.", "At 600 K its phonons are strongly damped. Heat then also shifts their frequencies, which is left out, and can change the value by a third or more.", "A separate calculation of its harmonic spectrum, by frozen waves, found no imaginary mode at its own wavevectors."]}, "run_times": {"this_property": ["Drawing of randomly displaced supercells: 2 s on 4 vCPUs (Intel Xeon).", "r²SCAN single point, 104 runs: from 7 s (45 atoms, 8 k-points) to 21 s (45 atoms, 18 k-points) on 16 vCPUs (AMD EPYC), summing to 21 min.", "r²SCAN single point, 58 runs: from 11 s (27 atoms, 12 k-points) to 31 s (45 atoms, 6 k-points) on 4 vCPUs, summing to 18 min.", "r²SCAN DFPT permittivity and Born charges with their ground state (9 atoms, 72 k-points, further k-points of its own for the field's response): 19 s on 16 vCPUs (AMD EPYC).", "phono3py and FourPhonon, phonon Boltzmann transport with three-phonon scattering and randomly sampled four-phonon processes, after a fit of force constants to given forces (9 atoms, 1,170 three-phonon q-points): 6.4 min on 16 vCPUs (AMD EPYC).", "Together these used 8.5 vCPU-hours."]}}